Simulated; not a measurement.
{"formula": "LiCa3OsO6", "space_group": "R-3c", "property": "sound speeds, the Debye temperature, and rough estimates of the thermal conductivity", "method": {"name": "Christoffel's equation for sound, starting from the crystal as relaxed in rVV10", "program": "VASP 6.6.1", "run_in": "rVV10", "by_quantity": ["Debye temperature, longitudinal speed of sound, transverse speed of sound: rVV10, from the elastic constants"], "in_general": "The elastic constants, from strained cells in the ground state's own method, give the speeds and the Debye temperature. Cahill's model gives the conductivity of a glass, and Slack's formula a rough one for the crystal, with no scattering calculated and the anharmonicity guessed from Poisson's ratio. In our test on 51 measured crystals, with r²SCAN's elastic constants, Slack's was typically off by a factor of 2.6, either way. The ground state's own program gives the stresses. Our own scripts fit the elastic constants to them, and apply the published formulas."}, "structure": {"cell": {"a": 9.339, "c": 10.827}, "sites": [["Li", "6a", 0, 0, 0.25], ["Ca", "18e", 0.3528, 0, 0.25], ["Os", "6b", 0, 0, 0], ["O", "36f", 0.0292, 0.1858, 0.3928]], "relaxed_in": "rVV10", "starting_structure": "a measured one from the Crystallography Open Database"}, "values": {"longitudinal_sound_speed_of_a_polycrystal_in_km/s": 5.92, "shear_sound_speed_of_a_polycrystal_in_km/s": 3.29, "Debye_mean_of_the_sound_speeds_in_km/s": 3.65, "highest_sound_speed_in_any_direction_in_km/s": 6.36, "lowest_sound_speed_in_any_direction_in_km/s": 2.91, "acoustic_impedance_of_a_polycrystal_in_MRayl": 29.8, "Debye_temperature_from_the_elastic_constants_in_K": 469, "least_lattice_thermal_conductivity_at_300_K_by_Cahill's_model_in_W/(m_K)": 1.11, "lattice_thermal_conductivity_at_300_K_by_Slack's_formula_in_W/(m_K)": 4.5}, "notes_on_the_results": {"notes": ["Sound, from the elastic constants by VASP's rVV10: in a polycrystal 5.92 km/s lengthwise and 3.29 in shear, from a bulk modulus of 104 GPa, a shear modulus of 54.5 GPa and a density of 5.04 g/cm³. Its acoustic impedance is 29.8 MRayl.", "The three waves' speeds in km/s are 5.80, 3.45 and 2.91 along a; 6.36, 3.45 and 3.45 along c. Over all directions they range from 2.91 to 6.36.", "Debye temperature: 469 K, from a mean speed of 3.65 km/s, which is over the single crystal's directions and weights the slowest waves most.", "Cahill's model gives 1.11 W/(m K) at 300 K for the conductivity that its lattice would have as a glass, which is roughly the least that it could have.", "Slack's formula gives 4.5 W/(m K) at 300 K, for 22 atoms in the primitive cell and a Grüneisen parameter of 1.64, which is only guessed from Poisson's ratio, 0.28. No scattering of phonons was calculated."]}, "run_times": {"this_calculation": ["The learned potential PET-OMat, finite-difference Hessian to precondition DFT's relaxation, 5 runs (22 atoms): 11 to 12 s each on 4 vCPUs (AMD EPYC), summing to 58 s.", "VASP, rVV10 relaxation in a fixed cell for the elastic constants, 5 runs (22 atoms, 196 k-points, spin-polarised): from 5.0 min (2 steps) to 19 min (3 steps) on 32 vCPUs, summing to 66 min.", "Together these used 35 vCPU-hours."]}}